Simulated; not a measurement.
{"reaction": "Rh(MeCp)(CO)2 + NH3 → Rh(NH2)(CO)2 + MeCpH", "what": "Exchange of MeCp in dicarbonyl(methylcyclopentadienyl)rhodium with NH3, in the gas", "ligands": {"MeCp": "methylcyclopentadienyl", "CO": "carbonyl", "NH2": "amido"}, "about": "Each species is calculated as one uncharged molecule in vacuum, in its lowest form found, whatever its form in a real solid, liquid or vapour. Molecules are chosen to fill series, and some have never been made.", "series": ["Exchange of MeCp in M(MeCp)(CO)2 with NH3, in the gas", "Exchange of X in Rh(CO)2X with NH3, in the gas"], "method": {"program": "The DFT code, in Gaussian basis sets, with all electrons and scalar relativity (X2C).", "structures": "Shapes, conformers and spins were searched with the learned potential OrbMol-v2. The lowest few of each spin were then relaxed in PBE0-D3(BJ), which also gave the harmonic vibrations. That used x2c-TZVPPall on C and H, and the energies' basis on other atoms.", "energies": "Single points on those structures, each with a search for lower electronic states, in x2c-TZVPPall (quadruple zeta from K on) with added diffuse functions, and with no counterpoise correction. Open shells are unrestricted, and so is a singlet where that lowers it. Each species has the spin that is lowest in ωB97M-V, which is the main method. ωB97M(2) is a double hybrid. Its second-order term can fail badly for a partly filled d shell, above all in the first row.", "CCSD(T)": "On restricted Hartree–Fock orbitals, in x2c-TZVPPall, plus MP2's change on going to x2c-QZVPPall with added diffuse functions. Hf to Hg instead have cc-pwCVTZ-PP and cc-pwCVQZ-PP, with core potentials. The valence is correlated, with any shells just under it, and the rest is frozen. It isn't extrapolated to a complete basis.", "thermal_terms": "An ideal gas at 1 bar, of rigid rotors with PBE0-D3(BJ)'s unscaled harmonic vibrations. The entropy of modes under about 100 cm⁻¹ is damped by Grimme's formula. Only one conformer counts, so entropies and free energies of floppy molecules are rough. All the methods share these terms, and the spin–orbit shift.", "charges_and_bond_orders": "Intrinsic charges and spin populations come from the DFT code's own form of intrinsic atomic orbitals, and bond orders are Wiberg–Mayer indices in similar orbitals.", "spin_orbit_coupling": "Its shift is that of self-consistent two-component PBE0, in a triple-zeta basis with spin–orbit core potentials on heavy atoms. A light degenerate radical has its first-order lowering instead, and a free F, Cl or Br atom has its hydride's shift plus that lowering (an atom's from the DFT code's built-in PBE atom)."}, "check_against_measurements": "This reaction counts as unchecked, as the check had too few cases like it. On 30 measured exchange enthalpies (nearly all the mean, per ligand, of replacing all of a centre's halides, methyls or hydrides with HF or water), ωB97M-V is off by a mean of 5 kJ/mol (11%), and passes the marks that were set beforehand.", "check_of_the_search": "Of 139 random reactions that were searched again, with 2.5 times the effort and other random starts, 0 of 263 species and 2 of 32 saddles came out over 4 kJ/mol lower. The largest fall in a barrier was 41 kJ/mol (13%). The reaction enthalpies moved by a mean of 0.1 kJ/mol (0.04%). That leaves out 1 whose repeat hadn't ended.", "products_less_reactants": {"enthalpy_at_298_K_kJ_per_mol": {"ωB97M-V": 187.8, "PBE0-D3(BJ)": 179.9, "r²SCAN-D4": 172.8, "ωB97M(2)": 207.2, "CCSD(T)": 190.9}, "agreement": "The 5 values agree on its sign. They span 34 kJ/mol, or 18% of ωB97M-V's.", "its_parts_kJ_per_mol": {"ωB97M-V electronic energy": 191.6, "spin–orbit shift": 0.0, "PBE0-D3(BJ) zero-point energy": -0.9, "heating to 298 K": -2.9}, "PBE0-D3(BJ)_entropy_at_298_K_J_per_mol_K": 40, "ωB97M-V_Gibbs_energy_at_1_bar_kJ_per_mol": {"298 K": 176, "500 K": 167, "700 K": 158}, "D3(BJ)_dispersion's_part_of_PBE0's_value_kJ_per_mol": 10.6}, "barrier": {"path": "One step, in the reactant's spin, in which one molecule of the co-reactant binds to the centre, and passes a hydrogen to the leaving ligand's donor atom. No other mechanism was searched, and one may be faster. Any complex of the two reactants isn't calculated here. Where a Lewis acid meets a base such as NH3 or H2O, the barrier from their complex can be higher by 100 kJ/mol or more.", "search": "It's the lowest found in 16 tries with the learned potential OrbMol-v2, refined in PBE0-D3(BJ). Only the potential's own saddle, which lies close by, was followed downhill to both sides.", "check_against_measurements": "This kind of step is unchecked, as the check had no such case. A check on 9 measured activation energies (of β-hydride elimination from alkyls of B, Al and Ga, and of the decay of SiH4, Si2H6 and GeH4) missed its marks, as only 5 gave a saddle in PBE0. With ωB97M-V added for such saddles, 9 of the same cases give one, and ωB97M-V is off by a mean of 10 kJ/mol (6.3%), and most on Si2H6, whose saddle lies under its products. Its changes between like molecules are 83% off, and too few are clear for a verdict.", "notes": ["In enthalpy the saddle lies below the separate products, so parting those takes more than this barrier."], "from_the_separate_reactants_to_the_saddle_without_tunnelling": {"enthalpy_at_298_K_kJ_per_mol": {"ωB97M-V": 130.2, "PBE0-D3(BJ)": 114.0, "r²SCAN-D4": 102.7, "ωB97M(2)": 138.4, "CCSD(T)": 130.8}, "agreement": "The 5 values agree on its sign. They span 36 kJ/mol, or 27% of ωB97M-V's.", "its_parts_kJ_per_mol": {"ωB97M-V electronic energy": 136.9, "spin–orbit shift": 0.0, "PBE0-D3(BJ) zero-point energy": -2.5, "heating to 298 K": -4.1}, "PBE0-D3(BJ)_entropy_at_298_K_J_per_mol_K": -148, "ωB97M-V_Gibbs_energy_at_1_bar_kJ_per_mol": {"298 K": 174, "500 K": 206, "700 K": 237}, "D3(BJ)_dispersion's_part_of_PBE0's_value_kJ_per_mol": -10.9}, "saddle_in_PBE0-D3(BJ)": {"imaginary_wavenumber_cm⁻¹": 413, "breaking": [{"bond": "N–H", "length_Å": 1.596, "order": 0.24}, {"bond": "Rh–C", "length_Å": 3.22, "order": 0.0}], "forming": [{"bond": "C–H", "length_Å": 1.199, "order": 0.62}, {"bond": "Rh–N", "length_Å": 2.055, "order": 0.48}], "moving_hydrogen's_intrinsic_charge_e": 0.24, "centre's_intrinsic_charge_e": 0.45, "atoms_Å": "Rh 0.000 0.000 0.000; C 1.622 -2.051 1.878; C 2.668 -1.033 2.066; C 4.118 -1.305 1.908; C 2.071 0.173 2.248; C 0.634 -0.014 2.316; C 0.360 -1.357 2.128; H 1.759 -3.057 2.268; H 4.459 -2.063 2.619; H 4.334 -1.690 0.907; H 4.711 -0.403 2.060; H 2.574 1.126 2.330; H -0.053 0.711 2.727; H -0.600 -1.833 2.261; C -0.387 0.390 -1.743; O -0.627 0.636 -2.829; C -0.967 1.467 0.596; O -1.584 2.370 0.916; N 1.035 -1.624 -0.717; H 1.615 -2.127 0.682; H 0.402 -2.390 -0.929; H 1.551 -1.460 -1.576"}}, "rates": {"method": "Transition-state theory for this one path, with no tunnelling or recrossing, for a free precursor molecule in 100 Pa of the co-reactant. It's capped where the step or its reverse would outrun the collisions of hard spheres 5 Å across. Where the two bind by over about 90 kJ/mol, most of the precursor can be held as their complex, and reacts more slowly than this. It's the forward rate alone, in the high-pressure limit, so a small molecule at a reactor's pressure can be far slower, and a surface far faster. The rates aren't checked against measurements, and an error of 10 kJ/mol changes one 8-fold at 300 °C. The methods share their entropies, whose error can be tenfold too, and isn't in the spread.", "200 °C": {"log10_of_the_rate_per_s": {"ωB97M-V": -12.3, "PBE0-D3(BJ)": -10.9, "r²SCAN-D4": -10.2, "ωB97M(2)": -14.0, "CCSD(T)": -12.3}, "spread_across_methods_in_powers_of_ten": 3.8, "in_ωB97M-V": {"set_by": "the saddle", "ΔH_kJ_per_mol": 130, "log10_of_the_prefactor_of_exp(−ΔH/RT)_per_s": 2.1}}, "300 °C": {"log10_of_the_rate_per_s": {"ωB97M-V": -9.7, "PBE0-D3(BJ)": -8.3, "r²SCAN-D4": -7.2, "ωB97M(2)": -10.5, "CCSD(T)": -9.8}, "spread_across_methods_in_powers_of_ten": 3.2, "in_ωB97M-V": {"set_by": "the saddle", "ΔH_kJ_per_mol": 131, "log10_of_the_prefactor_of_exp(−ΔH/RT)_per_s": 2.2}}, "400 °C": {"log10_of_the_rate_per_s": {"ωB97M-V": -7.9, "PBE0-D3(BJ)": -6.7, "r²SCAN-D4": -5.8, "ωB97M(2)": -8.6, "CCSD(T)": -8.0}, "spread_across_methods_in_powers_of_ten": 2.8, "in_ωB97M-V": {"set_by": "the saddle", "ΔH_kJ_per_mol": 132, "log10_of_the_prefactor_of_exp(−ΔH/RT)_per_s": 2.3}}}, "species": [{"species": "Rh(MeCp)(CO)2", "name": "dicarbonyl(methylcyclopentadienyl)rhodium", "formula": "C8H7O2Rh", "spin": "singlet", "spins_tried": ["singlet", "triplet"], "starts_relaxed": {"by the learned potential": 30, "by DFT, until clearly higher": 5}, "in_PBE0-D3(BJ)": {"bonds_to_the_centre": [{"ligand": "MeCp", "count": 1, "binds": "by 5 of its 5 possible donor atoms", "distances_Å": {"Rh–C": [2.242, 2.243, 2.269, 2.285, 2.286]}, "sum_of_those_bonds'_orders": 0.95, "ligand's_intrinsic_charge_e": -0.35}, {"ligand": "CO", "count": 2, "distances_Å": {"Rh–C": 1.846}, "bond_order": 1.02, "relaxed_force_constant_N_per_m": 337, "ligand's_intrinsic_charge_e": -0.1}], "angles_degrees": {"C–Rh–C": [89], "C–Rh–MeCp": [135, 136]}, "centre's_charge_e": {"intrinsic": 0.54, "Bader": 0.47}, "dipole_moment_D": 3.1, "highest_filled_level_eV": -5.96, "orbital_gap_eV": 4.92, "zero_point_energy_kJ_per_mol": 338.6, "entropy_at_298_K_J_per_mol_K": 437, "strongest_harmonic_infrared_bands_[cm⁻¹,km/mol]": [[524, 51], [601, 30], [818, 62], [2080, 883], [2140, 909]], "atoms_Å": "Rh 0.000 0.000 0.000; C 0.845 -1.912 0.927; C 1.708 -0.801 1.214; C 3.152 -0.708 0.858; C 0.993 0.101 2.056; C -0.323 -0.389 2.185; C -0.407 -1.650 1.503; H 1.114 -2.776 0.340; H 3.759 -1.205 1.619; H 3.357 -1.192 -0.097; H 3.479 0.329 0.793; H 1.381 1.016 2.473; H -1.123 0.077 2.739; H -1.281 -2.279 1.446; C 0.832 0.594 -1.537; O 1.355 0.961 -2.484; C -1.594 0.679 -0.645; O -2.576 1.102 -1.046"}}, {"species": "NH3", "name": "ammonia", "formula": "H3N", "smiles": "N", "spin": "singlet"}, {"species": "Rh(NH2)(CO)2", "name": "amidodicarbonylrhodium", "formula": "C2H2NO2Rh", "spin": "singlet", "spins_tried": ["singlet", "triplet"], "starts_relaxed": {"by the learned potential": 30, "by DFT, until clearly higher": 10}, "in_PBE0-D3(BJ)": {"bonds_to_the_centre": [{"ligand": "NH2", "count": 1, "distances_Å": {"Rh–N": 1.913}, "bond_order": 0.77, "relaxed_force_constant_N_per_m": 336, "ligand's_intrinsic_charge_e": -0.37}, {"ligand": "CO", "count": 1, "distances_Å": {"Rh–C": 1.864}, "bond_order": 0.95, "relaxed_force_constant_N_per_m": 261, "ligand's_intrinsic_charge_e": -0.06}, {"ligand": "CO", "count": 1, "distances_Å": {"Rh–C": 1.802}, "bond_order": 1.15, "relaxed_force_constant_N_per_m": 377, "ligand's_intrinsic_charge_e": 0.0}], "angles_degrees": {"C–Rh–C": [87], "C–Rh–N": [117, 156]}, "centre's_charge_e": {"intrinsic": 0.44, "Bader": 0.58}, "dipole_moment_D": 1.39, "highest_filled_level_eV": -6.97, "orbital_gap_eV": 4.74, "zero_point_energy_kJ_per_mol": 111.6, "entropy_at_298_K_J_per_mol_K": 357, "strongest_harmonic_infrared_bands_[cm⁻¹,km/mol]": [[539, 30], [637, 65], [693, 53], [2097, 1029], [2166, 556]], "atoms_Å": "Rh 0.000 0.000 0.000; N 0.375 -0.938 -1.624; H 0.555 -1.933 -1.669; H 0.795 -0.507 -2.438; C -1.063 0.860 1.266; O -1.723 1.383 2.032; C 1.394 0.352 1.086; O 2.290 0.566 1.759"}}, {"species": "MeCpH", "name": "1-methylcyclopentadiene", "formula": "C6H8", "smiles": "CC1=CC=CC1", "spin": "singlet"}], "run_times": ["search over shapes, conformers and spins, with the learned potential OrbMol-v2, 4 runs (4 to 18 atoms): 11 to 111 s each on 4 vCPUs (AMD EPYC).", "PBE0-D3(BJ) relaxations and vibrations, in the DFT code (18 atoms): 820 s on 8 vCPUs (AMD EPYC).", "single points in four functionals, with PBE0's charges and bond orders, in the DFT code (18 atoms): 153 s on 8 vCPUs (AMD EPYC).", "PBE0-D3(BJ) relaxations and vibrations, in the DFT code, 3 runs (4 to 14 atoms): 7 to 1,640 s each on 4 vCPUs (AMD EPYC).", "single points in four functionals, with PBE0's charges and bond orders, in the DFT code, 3 runs (4 to 14 atoms): 15 to 110 s each on 4 vCPUs (AMD EPYC).", "PBE0 single points without and with spin–orbit coupling, in the DFT code, 2 runs (18 to 22 atoms): 17 to 19 s each on 8 vCPUs (AMD EPYC).", "CCSD(T) in a triple-zeta basis, and MP2 in a quadruple-zeta one, in the DFT code (18 atoms): 488 s on 32 vCPUs (AMD EPYC).", "PBE0 single points without and with spin–orbit coupling, in the DFT code, 3 runs (4 to 14 atoms): 3 to 9 s each on 4 vCPUs (AMD EPYC).", "CCSD(T) in a triple-zeta basis, and MP2 in a quadruple-zeta one, in the DFT code (4 atoms): 3 s on 4 vCPUs (AMD EPYC).", "CCSD(T) in a triple-zeta basis, and MP2 in a quadruple-zeta one, in the DFT code, 2 runs (8 to 14 atoms): 27 to 34 s each on 16 vCPUs (AMD EPYC).", "search for the saddle point, with the learned potential OrbMol-v2 (22 atoms): 635 s on 4 vCPUs (AMD EPYC).", "PBE0-D3(BJ) saddle search and vibrations, in the DFT code (22 atoms): 131 s on 16 vCPUs (AMD EPYC).", "single points in four functionals, with PBE0's charges and bond orders, in the DFT code (22 atoms): 107 s on 16 vCPUs (AMD EPYC).", "CCSD(T) in a triple-zeta basis, and MP2 in a quadruple-zeta one, in the DFT code (22 atoms): 40 s on one H200."]}